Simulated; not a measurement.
{"formula": "NiSc7I12", "space_group": "R-3", "property": "a calculation that gave no result", "of": {"calculation": "the electrons' response", "settings": {"functional": "hse06"}}, "method": {"name": "the electrons' response in HSE06, for the crystal as relaxed in r²SCAN+rVV10", "program": "dft"}, "notes": ["The remaining notes are on the crystal's structure and ground state.", "Without a U, the gap in r²SCAN+rVV10 of a compound with moments on an open d shell can be several times too narrow.", "r²SCAN+rVV10 can choose the wrong magnetic order, or give one to a crystal that really has none."], "caution": "The crystal's structure or ground state is in some doubt; see the notes after the results.", "structure": {"cell": {"a": 14.834, "c": 10.084}, "sites": [["Ni", "3a", 0, 0, 0], ["Sc", "3b", 0, 0, 0.5], ["Sc", "18f", 0.0432, 0.1525, 0.8606], ["I", "18f", 0.0225, 0.5865, 0.6621], ["I", "18f", 0.0527, 0.1822, 0.3344]], "relaxed_in": "r²SCAN+rVV10", "starting_structure": "a calculated one from the Materials Cloud three-dimensional crystals database, as copied in the data set Massive Atomic Diversity"}, "ground_state": {"method": "r²SCAN+rVV10", "program": "dft", "energy_above_hull_meV_per_atom": 0, "magnetic_order": "antiferromagnetic", "kind_of_order_is_decided_in_this_method": false}, "notes_on_the_results": {"notes": ["This cell's response would need more memory than we allow.", "The remaining notes are on the crystal's structure and ground state.", "The magnetic order is undecided, since the lowest states are too close to rank with confidence. The spins lie 9.2 Å or more apart and hardly couple, so they would be paramagnetic at all but the lowest temperatures.", "The ground state's band edges weren't searched for again with spin–orbit coupling, so its gap with that may be too wide."]}, "run_times": {"this_calculation": ["HSE06 single point (40 atoms, 8 k-points, spin-polarised): 31 min on 16 vCPUs (Intel Xeon).", "HSE06 DFPT permittivity and Born charges with their ground state, out of memory (40 atoms, 8 k-points, spin-polarised): 2.0 h on 32 vCPUs (Intel Xeon).", "Together these used 71 vCPU-hours."]}}